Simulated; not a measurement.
{"formula": "Bi4GeS7", "space_group": "P-3m1", "property": "large polarons", "method": {"name": "r²SCAN+rVV10, by Fröhlich's model and Feynman's solution of it, from the band masses, the Born charges and the vibrations at Γ, with the response to a field in r²SCAN", "program": "dft", "known_error": "In our tests on six simple semiconductors and halides, the electrons' coupling lay within 20% of the value that follows from measurements in five (listed by Devreese, arXiv:cond-mat/0004497) and was half of it in CuCl (whose measured phonon we took from memory), and holes, edges of d or f bands and compounds of Pb, Bi or Po weren't tested."}, "notes": ["The values leave out spin–orbit coupling.", "The remaining notes are on the crystal's structure and ground state.", "The ground state's two gaps alone don't show whether spin–orbit coupling has inverted the bands.", "Without spin–orbit coupling, the gap in r²SCAN+rVV10 of a compound of Pb, Bi or Po can be far wider than the real one, as it is in PbTe and Bi₂Te₃.", "With spin–orbit coupling a gap in r²SCAN+rVV10 is usually too narrow, unless the bands are inverted, so it needn't be nearer the real one than the gap without."], "caution": "Some of these results are doubtful; see the notes after them.", "structure": {"cell": {"a": 3.984, "c": 21.875}, "sites": [["Bi", "2d", "1/3", "2/3", 0.1546], ["Bi", "2d", "1/3", "2/3", 0.4142], ["Ge", "1a", 0, 0, 0], ["S", "1b", 0, 0, 0.5], ["S", "2c", 0, 0, 0.2208], ["S", "2d", "1/3", "2/3", 0.652], ["S", "2d", "1/3", "2/3", 0.9321]], "relaxed_in": "r²SCAN+rVV10", "starting_structure": "a calculated one, made by putting other elements into a structure from the Materials Project or the Crystallography Open Database and relaxing it with the learned potential PET-OMat"}, "values": {"electron_frohlich_coupling": null, "electron_polaron_binding_meV": null, "electron_polaron_mass_m_e": null, "hole_frohlich_coupling": null, "hole_polaron_binding_meV": null, "hole_polaron_mass_m_e": null, "mean_longitudinal_polar_phonon_meV": null}, "ground_state": {"method": "r²SCAN+rVV10", "program": "dft", "energy_above_hull_meV_per_atom": 55, "magnetic_order": "none"}, "notes_on_the_results": {"notes": ["A vibration at Γ is imaginary, at 60i cm⁻¹, so the crystal would distort. That vibration's kinetic energy is 61% Ge and 38% S. The model can't be solved with that vibration. ε∞, which doesn't depend on the vibrations, is 13.12."]}, "run_times": {"this_property": ["r²SCAN+rVV10 finite-difference Γ-point phonons with their ground state (12 atoms, 144 k-points): 84 s on 16 vCPUs (AMD EPYC).", "r²SCAN DFPT permittivity and Born charges with their ground state (12 atoms, 144 k-points, further k-points of its own for the field's response): 46 s on 16 vCPUs (AMD EPYC).", "r²SCAN+rVV10 single point with band energies, 2 runs (12 atoms, 144 k-points): 13 s (bands at 56 k-points) and 20 s (bands at 197 k-points) on 16 vCPUs.", "r²SCAN+rVV10 single point with band energies, 3 runs (12 atoms, 144 k-points): from 8 s (bands at 1 k-point) to 14 s (bands at 15 k-points) on 4 vCPUs, summing to 34 s.", "Together these used 46 vCPU-minutes."]}}